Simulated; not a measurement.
{"formula": "CoP3", "space_group": "Im-3", "property": "a first look at the mean thermal expansion and, from orthorhombic up, each axis's", "method": {"name": "quasi-harmonic phonons in a learned potential, starting from the crystal as relaxed in r²SCAN", "program": "the learned potential PET-OMat", "settings": {"potential": "PET-OMat"}, "run_in": "PET-OMat", "by_quantity": ["bulk modulus: PET-OMat, Reuss's bound at 300 K, on a structure that the potential relaxed and DFT didn't", "Grüneisen parameter, linear thermal expansion: PET-OMat, quasi-harmonic to first order, on a structure that the potential relaxed and DFT didn't, at 300 K", "heat capacity: PET-OMat, quasi-harmonic to first order, at constant pressure, on a structure that the potential relaxed and DFT didn't, at 300 K", "mean linear thermal expansion: PET-OMat, quasi-harmonic to first order, on a structure that the potential relaxed and DFT didn't"], "in_general": "The potential, not DFT, relaxes the crystal, whose phonons are calculated with it pulled and pushed. Grüneisen's relation gives the expansion, at the volume of 0 K. A potential's phonons can change erratically with strain. Which axis expands most is often wrong. The potential gives the forces and stresses. Our own scripts relax the crystal and take its compliance and force constants by finite differences, phonopy interpolates those, and the scripts sum over the modes.", "caveats": ["This first-order formula was chosen here over the full quasi-harmonic one because it matched measured expansions better, and this crystal may have been among those compared."]}, "notes": ["Thermal expansion, quasi-harmonic to first order, in the learned potential PET-OMat, which learned PBE. The potential itself relaxed the crystal, to 14.38 Å³ per atom, and every value here is for that structure, which DFT didn't relax. The phonons are on a dense mesh, with the crystal pulled and pushed a little. It leaves out electrons, spins, defects, melting and other changes of phase, and any anharmonicity beyond the modes' shift with strain."], "values": {"mean_linear_thermal_expansion_at_300_K_by_a_learned_potential_in_10⁻⁶/K": 6.0, "mean_linear_thermal_expansion_from_300_to_1000_K_by_a_learned_potential_in_10⁻⁶/K": 7.0, "mean_Grüneisen_parameter_at_300_K_by_a_learned_potential": 1.13, "thermal_pressure_coefficient_at_300_K_by_a_learned_potential_in_MPa/K": 2.65, "Reuss_bulk_modulus_at_300_K_by_a_learned_potential_in_GPa": "146.1 (and 149.5 at 0 K without vibrations)", "heat_capacity_at_constant_pressure_at_300_K_by_a_learned_potential_in_J/(K·mol_of_atoms)": 20.6, "thermal_expansion_along_a_at_300_K_by_a_learned_potential_in_10⁻⁶/K": 6.0, "thermal_expansion_along_b_at_300_K_by_a_learned_potential_in_10⁻⁶/K": 6.0, "thermal_expansion_along_c_at_300_K_by_a_learned_potential_in_10⁻⁶/K": 6.0}, "structure": {"cell": {"a": 7.69}, "sites": [["Co", "8c", 0.25, 0.25, 0.25], ["P", "24g", 0, 0.1455, 0.3479]], "relaxed_in": "r²SCAN", "starting_structure": "a measured one from the Crystallography Open Database"}, "notes_on_the_results": {"notes": ["At 300 K the mean linear coefficient is 6.0 × 10⁻⁶/K. The mean coefficient is 1.6 at 100 K, 4.6 at 200 K, 6.6 at 400 K, 6.9 at 500 K, 7.2 at 700 K, 7.4 at 1000 K and 7.4 at 1300 K, and averages 7.0 from 300 to 1000 K. The modes and the stiffness are kept as at 0 K, so a real crystal's coefficient usually rises further when hot.", "At 300 K the coefficient is the mean Grüneisen parameter, 1.13, times the heat capacity, 2.35 J/(K cm³), over three times the bulk modulus, 147.2 GPa by Reuss's bound, all at the volume that zero-point motion gives at 0 K. The first two multiply to the thermal pressure coefficient, by which the pressure rises at fixed volume: 2.65 MPa/K.", "The lowest third of the modes, at 200 cm⁻¹ on average and with 66% of their kinetic energy on P, have a Grüneisen parameter of 0.64, and add 1.3 × 10⁻⁶/K to the mean coefficient. For the middle third (331 cm⁻¹, 73% on P) those are 1.39 and 2.4, and for the highest (417 cm⁻¹, 86% on P) 1.45 and 2.3.", "Zero-point motion changes the static crystal's volume by +0.56%, and warming to 300 K by a further +0.27%. That takes the bulk modulus from the static crystal's 149.5 GPa to 146.1. The heat capacity at 300 K is 20.5 J/(K·mol of atoms) at constant volume, and 20.6 at constant pressure."]}, "run_times": {"this_calculation": ["The learned potential PET-OMat, relaxation (16 atoms): 18 s on 4 vCPUs (Intel Xeon).", "The learned potential PET-OMat, relaxation, and quasi-harmonic phonons in supercells (16-atom unit cell): 63 s on 4 vCPUs (Intel Xeon).", "Together these used 5.4 vCPU-minutes."]}}